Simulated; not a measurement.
{"material": "amorphous SiO₂/largely crystalline HfO₂ with an oxide layer of 50% Hg and 50% Lu", "family": "dipole layers between amorphous silica and largely crystalline hafnia", "design": {"dopant": "Lu", "codopant": "Hg", "share": 50}, "added_cations_1e14_per_cm2": {"Hg": 3.63, "Lu": 3.63}, "method": "Learned potentials made this structure. NEP89 quenched the two films, and PET-MAD relaxed them, and then, with every mass set to 25 u, melted the middle of the stack at 5000 K, held it at 3200 K for 4.5 ps, cooled it to 1400 K in 9 ps and then to 100 K, and relaxed it. r²SCAN at 500 eV (PAW, Γ point, dipole correction) then relaxed it for up to 12 steps, towards 0.12 eV/Å. Atoms tagged 0 stayed where the potentials put them, and those tagged 2 moved as one body. The undoped stacks' and crystalline oxides' values were calculated beforehand in the DFT code, with the same PAW files. A threshold shift is the vacuum step of a blank, which is the same stack with a layer of HfO₂, less this stack's.", "check_against_measurements": "This method missed its check: for six elements, differences between mean shifts were 0.32 V off, where 0.25 was allowed and predicting no change gives 0.44. That supports a large change's direction, and not its size. The other quantities are unchecked. No measured shift was compared for Hg. No measured shift was compared for Lu.", "limits": "There is no silicon channel, gate metal or fixed charge, and the layer was put at the interface by hand. The potentials have no explicit long-range electrostatics. PET-MAD's energies favour large dipoles more than r²SCAN's do, so it probably exaggerates differences between layers. The slab's free faces can set its gap. The melt's height is fixed by an assumed volume for each oxide, which the added thickness mostly repeats.", "note": "This is one small glass. Its step scatters from glass to glass by 0.6 to 1.2 V, depending on the layer, so only the mean of many is a prediction. A state's shares are as the DFT code divides it among the atoms, and another division would give other shares.", "zero_of_the_shifts": "The blank only adds HfO₂ to HfO₂, which should shift nothing, yet its vacuum step lies 0.26 ± 0.05 V from that of the stack with no layer, for an unknown cause. So the zero of these shifts is unsure by about that much, and those from the blank were mostly more negative than the measured ones.", "left_out_of_the_mean_because": "the gap was under 0.2 eV", "r2SCAN": {"vacuum_step_hafnia_less_silica_eV": -0.294, "slab_gap_eV": 0.029, "highest_filled_state_shares": {"O": 0.9, "Si": 0.02, "Hf": 0.01, "Hg": 0.03, "Lu": 0.04}, "lowest_empty_state_shares": {"O": 0.92, "Si": 0.01, "Hf": 0.02, "Hg": 0.03, "Lu": 0.02}, "threshold_shift_V": -1.123, "largest_force_left_eV_per_angstrom": 0.095, "dopants": {"Hg": {"effective_coordination_number": 2.73, "oxygen_bond_angstrom": 2.249, "share_of_its_oxygens_on_Si": 0.46, "share_of_its_oxygens_on_Hf": 0.77}, "Lu": {"effective_coordination_number": 5.85, "oxygen_bond_angstrom": 2.238, "share_of_its_oxygens_on_Si": 0.64, "share_of_its_oxygens_on_Hf": 0.64}}, "Si_O_Si_bridges": 38, "oxygens_on_one_Si": 21, "O_O_bonds": 0}, "structure_from_the_learned_potentials": {"cell_angstrom": [10.5, 10.5, 29.0], "elements": "O O O O O O Si O O O O O Si Si O O Si O O Si O O Si Si O O O Si O Si Si O O O O O Si O O O Si O O Si Si Si O Si Si Si Si Si O O Si Si O O O O O Si O O Si O O O O O O O Hf O Hf Hf O Hf Hf Hf O Hf O O O O O O O Hf Hf O Hf Hf O O O O Hf O O O Hf O O O O Hf O O O O O Hf O O O Hf Hf Hf O Hf O O O Hf Hf O O O O O O O O O O Hf Hf O O O Hf O Hg O Hg Lu O O Lu O Hg O O O O Lu Hg Lu O O", "tags": "110111010000111101000011111101010110011010100010111110011111100110000001211121212222122121212111212211212112111221112111122221221122122221211122111111111111111111", "positions_angstrom": [[5.424, 8.335, 11.066], [5.483, 5.756, 11.471], [5.738, 10.232, 6.251], [3.142, 10.411, 14.415], [3.442, 5.211, 9.863], [5.528, 3.694, 9.785], [6.43, 6.566, 7.48], [10.283, 7.081, 12.426], [1.25, 0.537, 7.364], [0.655, 1.933, 5.244], [3.642, 8.702, 6.689], [6.142, 5.999, 9.001], [7.062, 2.457, 13.46], [5.097, 5.209, 10.002], [10.045, 1.408, 9.071], [7.636, 7.203, 12.093], [0.728, 7.141, 7.88], [5.003, 1.326, 10.29], [9.621, 7.134, 5.334], [8.644, 1.46, 8.219], [10.139, 5.967, 7.638], [3.02, 0.403, 5.571], [3.65, 0.777, 9.603], [9.642, 9.537, 14.863], [5.717, 6.556, 16.073], [0.734, 3.308, 15.373], [1.181, 5.682, 14.297], [4.655, 6.685, 14.803], [0.461, 9.756, 5.139], [6.025, 7.163, 12.072], [0.999, 1.764, 8.401], [4.707, 0.784, 16.424], [2.16, 6.698, 7.228], [1.159, 6.947, 9.458], [6.775, 2.509, 11.825], [4.944, 6.432, 6.765], [1.363, 0.512, 5.748], [7.562, 2.179, 9.271], [8.797, 6.506, 14.491], [7.773, 0.113, 7.992], [3.954, 8.338, 10.393], [8.379, 9.39, 5.822], [8.673, 2.294, 13.621], [7.14, 9.61, 6.879], [4.124, 10.233, 6.629], [3.674, 7.267, 7.4], [1.726, 5.54, 16.951], [10.28, 2.947, 6.229], [2.256, 6.207, 10.47], [8.86, 7.419, 13.144], [1.806, 5.839, 18.657], [6.283, 2.381, 10.303], [1.528, 5.309, 11.58], [0.056, 8.493, 7.285], [9.87, 8.713, 5.832], [3.378, 1.062, 15.555], [3.299, 6.648, 18.36], [2.943, 7.452, 11.28], [3.319, 9.838, 10.308], [8.81, 8.991, 13.578], [6.862, 3.877, 14.363], [9.252, 5.818, 6.282], [8.962, 2.128, 6.767], [4.012, 5.273, 14.366], [0.524, 5.672, 12.814], [9.746, 4.379, 5.638], [3.961, 7.389, 8.995], [6.796, 8.162, 7.543], [7.65, 5.815, 6.687], [4.055, 0.388, 8.122], [0.745, 3.134, 7.544], [2.267, 1.704, 9.461], [5.13, 6.664, 22.331], [1.985, 0.736, 16.466], [5.038, 0.35, 18.506], [8.319, 0.582, 18.113], [5.129, 2.78, 23.804], [6.986, 8.38, 19.725], [3.38, 4.076, 23.434], [1.742, 0.239, 18.679], [1.63, 2.781, 23.807], [6.881, 9.327, 23.432], [10.38, 0.297, 22.046], [6.88, 2.826, 21.85], [5.01, 4.217, 19.7], [5.132, 8.032, 23.802], [5.13, 10.472, 23.856], [8.623, 9.78, 16.122], [3.378, 2.825, 21.85], [0.0, 1.677, 16.082], [3.38, 9.326, 23.432], [5.49, 7.368, 13.57], [6.878, 4.076, 23.434], [8.443, 5.698, 18.36], [1.656, 9.42, 20.147], [6.729, 6.911, 18.374], [3.38, 0.298, 22.043], [8.265, 1.563, 19.932], [8.628, 6.662, 22.332], [10.383, 8.077, 21.846], [8.584, 4.207, 19.764], [0.944, 8.772, 17.817], [10.38, 9.324, 23.433], [1.617, 1.73, 20.213], [3.381, 5.549, 22.045], [6.496, 1.805, 18.011], [4.203, 4.296, 16.916], [1.63, 6.662, 22.33], [9.204, 4.978, 16.671], [9.896, 4.502, 12.758], [3.339, 1.586, 18.447], [8.63, 8.031, 23.803], [8.63, 10.473, 23.861], [3.411, 2.976, 19.815], [0.148, 6.109, 18.642], [5.147, 9.437, 20.012], [10.381, 2.824, 21.852], [6.842, 3.071, 19.615], [10.369, 8.103, 19.458], [2.58, 4.45, 15.477], [8.83, 9.476, 19.512], [5.131, 1.413, 22.332], [3.381, 8.076, 21.848], [1.63, 5.222, 23.858], [5.13, 5.222, 23.859], [5.137, 5.628, 18.173], [1.63, 1.412, 22.334], [8.631, 2.782, 23.807], [2.062, 4.341, 19.266], [0.357, 8.487, 15.153], [8.626, 5.222, 23.86], [6.878, 5.548, 22.045], [1.749, 6.848, 20.161], [6.884, 8.077, 21.847], [1.63, 8.031, 23.801], [6.882, 0.3, 22.044], [1.631, 10.472, 23.86], [3.447, 8.196, 19.774], [10.379, 4.076, 23.436], [10.44, 0.964, 18.055], [5.083, 6.908, 20.217], [8.6, 6.968, 20.213], [8.632, 1.414, 22.335], [10.378, 5.549, 22.046], [10.412, 3.148, 19.618], [10.418, 0.419, 14.566], [7.192, 8.112, 16.161], [2.248, 8.993, 16.051], [3.48, 7.618, 15.318], [9.072, 7.549, 17.632], [5.767, 2.823, 16.046], [6.738, 9.736, 18.096], [1.913, 0.758, 12.877], [6.804, 4.379, 17.905], [3.437, 9.508, 18.096], [5.168, 1.67, 20.221], [6.119, 1.507, 14.308], [10.468, 6.657, 16.267], [0.059, 2.429, 12.35], [8.927, 4.257, 14.709], [3.43, 2.585, 15.057], [8.65, 2.037, 16.591]]}, "structure_after_r2SCAN": {"cell_angstrom": [10.5, 10.5, 29.0], "elements": "O O O O O O Si O O O O O Si Si O O Si O O Si O O Si Si O O O Si O Si Si O O O O O Si O O O Si O O Si Si Si O Si Si Si Si Si O O Si Si O O O O O Si O O Si O O O O O O O Hf O Hf Hf O Hf Hf Hf O Hf O O O O O O O Hf Hf O Hf Hf O O O O Hf O O O Hf O O O O Hf O O O O O Hf O O O Hf Hf Hf O Hf O O O Hf Hf O O O O O O O O O O Hf Hf O O O Hf O Hg O Hg Lu O O Lu O Hg O O O O Lu Hg Lu O O", "tags": "110111010000111101000011111101010110011010100010111110011111100110000001211121212222122121212111212211212112111221112111122221221122122221211122111111111111111111", "positions_angstrom": [[5.355, 8.283, 11.054], [5.316, 5.642, 11.382], [5.738, 10.232, 6.251], [2.884, 10.288, 14.263], [3.353, 5.189, 9.726], [5.403, 3.65, 9.543], [6.43, 6.566, 7.48], [10.14, 6.942, 12.249], [1.25, 0.537, 7.364], [0.655, 1.933, 5.244], [3.642, 8.702, 6.689], [6.142, 5.999, 9.001], [6.832, 2.423, 13.298], [5.009, 5.161, 9.874], [10.04, 1.411, 9.071], [7.499, 6.997, 11.929], [0.728, 7.141, 7.88], [4.976, 1.297, 10.266], [9.621, 7.134, 5.334], [8.644, 1.46, 8.219], [10.139, 5.967, 7.638], [3.02, 0.403, 5.571], [3.62, 0.747, 9.597], [9.378, 9.412, 14.675], [5.431, 6.458, 15.951], [0.452, 3.22, 15.234], [0.97, 5.575, 14.153], [4.419, 6.552, 14.634], [0.461, 9.756, 5.139], [5.893, 7.033, 11.977], [0.999, 1.764, 8.401], [4.43, 0.705, 16.245], [2.16, 6.698, 7.228], [1.126, 6.972, 9.454], [6.616, 2.658, 11.693], [4.944, 6.432, 6.765], [1.363, 0.512, 5.748], [7.537, 2.199, 9.226], [8.644, 6.364, 14.306], [7.773, 0.113, 7.992], [3.889, 8.306, 10.392], [8.379, 9.39, 5.822], [8.434, 2.18, 13.464], [7.14, 9.61, 6.879], [4.124, 10.233, 6.629], [3.674, 7.267, 7.4], [1.426, 5.437, 16.793], [10.28, 2.947, 6.229], [2.2, 6.161, 10.418], [8.714, 7.268, 12.952], [1.513, 5.761, 18.478], [6.199, 2.402, 10.17], [1.448, 5.209, 11.47], [0.056, 8.493, 7.285], [9.87, 8.713, 5.832], [3.103, 0.969, 15.366], [2.999, 6.572, 18.177], [2.889, 7.384, 11.264], [3.267, 9.808, 10.295], [8.625, 8.84, 13.359], [6.647, 3.791, 14.254], [9.252, 5.818, 6.282], [8.962, 2.128, 6.767], [3.784, 5.138, 14.203], [0.37, 5.531, 12.642], [9.746, 4.379, 5.638], [3.961, 7.389, 8.995], [6.796, 8.162, 7.543], [7.65, 5.815, 6.687], [4.055, 0.388, 8.122], [0.745, 3.134, 7.544], [2.255, 1.691, 9.46], [4.808, 6.567, 22.142], [1.701, 0.659, 16.276], [4.737, 0.282, 18.321], [8.01, 0.52, 17.95], [4.807, 2.683, 23.615], [6.668, 8.311, 19.561], [3.057, 3.979, 23.245], [1.442, 0.223, 18.478], [1.308, 2.684, 23.618], [6.559, 9.23, 23.243], [10.058, 0.2, 21.857], [6.558, 2.73, 21.661], [4.699, 4.144, 19.514], [4.81, 7.936, 23.613], [4.807, 10.376, 23.667], [8.287, 9.609, 15.889], [3.056, 2.729, 21.66], [-0.282, 1.572, 15.902], [3.058, 9.23, 23.243], [5.37, 7.221, 13.483], [6.555, 3.98, 23.245], [8.154, 5.574, 18.21], [1.314, 9.323, 19.904], [6.507, 6.87, 18.166], [3.058, 0.202, 21.853], [7.958, 1.476, 19.744], [8.306, 6.566, 22.143], [10.061, 7.98, 21.657], [8.277, 4.114, 19.617], [0.648, 8.629, 17.689], [10.058, 9.227, 23.244], [1.299, 1.631, 20.008], [3.059, 5.452, 21.856], [6.196, 1.738, 17.836], [3.923, 4.206, 16.759], [1.307, 6.566, 22.141], [8.92, 4.886, 16.511], [9.746, 4.359, 12.582], [3.041, 1.53, 18.252], [8.308, 7.935, 23.614], [8.307, 10.376, 23.672], [3.118, 2.911, 19.64], [-0.173, 6.052, 18.504], [4.813, 9.358, 19.823], [10.059, 2.727, 21.663], [6.523, 2.985, 19.468], [10.049, 8.026, 19.384], [2.342, 4.337, 15.328], [8.523, 9.38, 19.316], [4.809, 1.316, 22.142], [3.059, 7.979, 21.658], [1.307, 5.125, 23.668], [4.807, 5.126, 23.67], [4.867, 5.57, 17.999], [1.308, 1.316, 22.145], [8.309, 2.685, 23.618], [1.742, 4.267, 19.105], [0.104, 8.4, 15.041], [8.304, 5.125, 23.671], [6.556, 5.452, 21.855], [1.439, 6.757, 19.969], [6.561, 7.98, 21.658], [1.307, 7.934, 23.612], [6.56, 0.204, 21.855], [1.309, 10.375, 23.67], [3.162, 8.109, 19.584], [10.057, 3.98, 23.247], [10.128, 0.833, 17.85], [4.804, 6.827, 19.973], [8.295, 6.893, 20.015], [8.31, 1.317, 22.146], [10.055, 5.452, 21.857], [10.118, 3.08, 19.446], [10.112, 0.311, 14.403], [6.872, 8.028, 15.946], [2.046, 8.892, 15.885], [3.224, 7.498, 15.088], [8.884, 7.455, 17.426], [5.506, 2.737, 15.896], [6.437, 9.663, 17.922], [1.662, 0.566, 12.643], [6.514, 4.316, 17.766], [3.113, 9.421, 17.902], [4.857, 1.589, 20.025], [5.852, 1.434, 14.072], [10.222, 6.49, 15.993], [-0.159, 2.286, 12.11], [8.73, 4.121, 14.55], [3.167, 2.49, 14.873], [8.35, 1.929, 16.384]]}, "run_times": ["melt and quench of 2 cells with the learned potential PET-MAD, 64 runs (162 atoms): 2,402 to 5,779 s each on 4 vCPUs (AMD EPYC, Intel Xeon).", "r²SCAN relaxation, 122 runs (162 atoms): 155 to 1,559 s each on 16 vCPUs (AMD EPYC, Intel Xeon).", "HSE06 single point, 3 runs (162 atoms): 502 to 911 s each on 16 vCPUs (AMD EPYC, Intel Xeon)."]}